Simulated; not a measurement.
{"formula": "Mg5Te4S", "space_group": "P3m1", "property": "Bader charges", "method": {"name": "r²SCAN+rVV10, with Bader's analysis of the density", "program": "our DFT code", "known_error": "In our tests on over 100 crystals, our DFT code's and VASP's mean charges of an element differed by 0.01 e in the median, and by about 0.3 e at most, in perchlorates, where our DFT code's match a calculation with all the electrons."}, "notes": ["Sites are numbered by element in the order of the structure's list, and are given only where an element's atoms differ by 0.05 e or more.", "A Bader charge is not an oxidation state: in a salt it's usually smaller, and in an alloy it also counts how the atoms share the space.", "Our own script averages the atoms' charges, and gives any maximum of the density on a bond between two like atoms of a non-metal or metalloid to those atoms.", "The values leave out spin–orbit coupling.", "The remaining notes are on the crystal's structure and ground state.", "The gap in r²SCAN+rVV10 is typically 20 to 30% too narrow, by our tests.", "With spin–orbit coupling a gap in r²SCAN+rVV10 is usually too narrow, so it needn't be nearer the real one than the gap without."], "values": {"mean_charges_e": {"Mg": 1.62, "Te": -1.61, "S": -1.69}, "charges_of_unlike_sites_e": {"Mg1": 1.67, "Mg2": 1.67, "Mg3": 1.61, "Mg4": 1.61, "Mg5": 1.61, "Mg6": 1.62, "Mg7": 1.62, "Mg8": 1.61, "Mg9": 1.61, "Mg10": 1.61}, "mean_basin_volumes_Å3": {"Mg": 7.4, "Te": 57.2, "S": 45.0}}, "structure": {"cell": {"a": 4.452, "c": 36.175}, "sites": [["Mg", "1a", 0, 0, 0], ["Mg", "1a", 0, 0, 0.1863], ["Mg", "1a", 0, 0, 0.3727], ["Mg", "1a", 0, 0, 0.5818], ["Mg", "1a", 0, 0, 0.791], ["Mg", "1b", "1/3", "2/3", 0.0814], ["Mg", "1b", "1/3", "2/3", 0.2677], ["Mg", "1b", "1/3", "2/3", 0.4772], ["Mg", "1b", "1/3", "2/3", 0.6864], ["Mg", "1b", "1/3", "2/3", 0.8956], ["Te", "1a", 0, 0, 0.1091], ["Te", "1a", 0, 0, 0.2955], ["Te", "1a", 0, 0, 0.5046], ["Te", "1a", 0, 0, 0.7137], ["Te", "1a", 0, 0, 0.9228], ["Te", "1b", "1/3", "2/3", 0.4], ["Te", "1b", "1/3", "2/3", 0.6092], ["Te", "1b", "1/3", "2/3", 0.8183], ["S", "1b", "1/3", "2/3", 0.0144], ["S", "1b", "1/3", "2/3", 0.2007]], "relaxed_in": "r²SCAN+rVV10", "starting_structure": "a calculated one from the Alexandria database"}, "ground_state": {"method": "r²SCAN+rVV10", "program": "our DFT code", "energy_above_hull_meV_per_atom": 50, "magnetic_order": "none"}, "run_times": {"this_property": ["Our DFT code, r²SCAN+rVV10 single point with Bader charges (20 atoms, 81 k-points): 24 s on 16 vCPUs (AMD EPYC)."]}}